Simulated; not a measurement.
{"formula": "Ba2SeO5", "space_group": "I4mm", "property": "phonon spectrum", "method": {"name": "harmonic phonons by finite displacements in r²SCAN", "program": "The DFT code for the forces and phonopy 4.13 for the interpolation, with our own scripts for the force constants and sums", "known_error": "In our tests of r²SCAN on insulators without moments, the highest optical frequency at Γ, without any longitudinal shift, was typically 1.3% from the measured one (91 crystals) and the entropy at 298 K 1.2% (62), with nine in ten within about 6 and 4%, but one soft polar mode was 30% too low."}, "notes": ["The force constants are from frozen waves at 4 distinct wavevectors, on a superlattice that is at least 11 Å across.", "The LO–TO splitting is from Born charges and ε∞ found by perturbation theory with r²SCAN.", "The optical frequencies at Γ are without the shift of the longitudinal modes.", "The sums over the modes are given whether or not the crystal survives to each temperature, and leave out anharmonicity and thermal expansion.", "An instability between the calculated wavevectors could be missed, as could a weak one to a uniform strain.", "The Debye temperature is that of a Debye spectrum with the same mean frequency, and can lie far from the usual one, which rests on the sound waves.", "Wavevectors q are in the reciprocal axes of the conventional cell.", "The remaining notes are on the crystal's structure and ground state.", "The gap in r²SCAN is typically 20 to 30% too narrow, by our tests."], "caution": "Some of these results are doubtful; see the notes after them.", "structure": {"cell": {"a": 5.99, "c": 7.648}, "sites": [["Ba", "4b", 0, 0.5, 0], ["Se", "2a", 0, 0, 0.2294], ["O", "2a", 0, 0, 0.0107], ["O", "8c", 0.2044, 0.2044, 0.2781]], "relaxed_in": "r²SCAN", "starting_structure": "a calculated one from the Alexandria database"}, "values": {"has_imaginary_modes": false, "highest_frequency_cm-1": 830, "optical_frequencies_at_gamma_cm-1": [87, 91, 91, 116, 116, 123, 132, 143, 143, 173, 379, 379, 414, 483, 483, 549, 553, 640, 640, 675, 809], "highest_longitudinal_frequency_at_gamma_cm-1": 830, "frequencies_at_zone_boundary_cm-1": {"q = (1/2, 0, 1/2)": [52, 60, 69, 90, 101, 119, 123, 136, 138, 151, 151, 168, 193, 378, 399, 422, 484, 524, 559, 562, 634, 655, 687, 818], "q = (1/2, 1/2, 0)": [62, 69, 82, 82, 88, 90, 131, 132, 142, 161, 169, 178, 197, 378, 410, 418, 486, 544, 553, 577, 639, 664, 679, 813], "q = (0, 0, 1)": [69, 69, 72, 93, 93, 132, 132, 141, 146, 154, 154, 180, 195, 379, 379, 459, 492, 492, 543, 578, 641, 641, 690, 828]}, "dispersion_cm-1": {"(ζ, 0, 0)": {"ζ = 0": [0, 0, 0, 87, 91, 96, 116, 119, 123, 132, 143, 173, 197, 379, 379, 414, 483, 545, 549, 553, 640, 675, 688, 809], "ζ = 1/4": [8, 31, 58, 90, 94, 100, 115, 119, 133, 139, 148, 180, 190, 378, 386, 416, 483, 538, 555, 559, 637, 673, 686, 810], "ζ = 1/2*": [37, 62, 82, 83, 104, 114, 123, 131, 145, 151, 156, 173, 195, 380, 390, 429, 485, 522, 561, 568, 635, 664, 687, 816], "ζ = 3/4*": [69, 71, 77, 78, 102, 126, 130, 141, 143, 156, 157, 176, 197, 379, 383, 449, 489, 503, 551, 575, 639, 649, 689, 824], "ζ = 1": [69, 69, 72, 93, 93, 132, 132, 141, 146, 154, 154, 180, 195, 379, 379, 459, 492, 492, 543, 578, 641, 641, 690, 828]}, "(ζ, ζ, 0)": {"ζ = 0": [0, 0, 0, 87, 91, 96, 116, 119, 123, 132, 143, 173, 197, 379, 379, 414, 483, 545, 549, 553, 640, 675, 688, 809], "ζ = 1/8*": [26, 26, 32, 90, 94, 100, 112, 121, 129, 135, 142, 178, 194, 379, 383, 414, 484, 543, 553, 556, 640, 675, 685, 810], "ζ = 1/4*": [48, 49, 62, 84, 90, 105, 117, 129, 141, 143, 144, 187, 189, 378, 395, 415, 484, 543, 552, 566, 640, 671, 680, 811], "ζ = 3/8*": [62, 62, 78, 81, 85, 96, 126, 133, 141, 156, 159, 183, 194, 378, 406, 417, 486, 544, 553, 574, 640, 666, 679, 813], "ζ = 1/2": [62, 69, 82, 82, 88, 90, 131, 132, 142, 161, 169, 178, 197, 378, 410, 418, 486, 544, 553, 577, 639, 664, 679, 813]}, "(0, 0, ζ)": {"ζ = 0": [0, 0, 0, 87, 91, 91, 116, 116, 123, 143, 143, 173, 206, 379, 379, 458, 483, 483, 549, 553, 640, 640, 690, 830], "ζ = 1/4*": [21, 21, 48, 94, 94, 97, 117, 120, 120, 141, 141, 175, 202, 378, 378, 459, 484, 484, 548, 556, 640, 640, 689, 829], "ζ = 1/2*": [43, 43, 92, 96, 96, 102, 118, 130, 130, 140, 140, 182, 193, 377, 377, 461, 487, 487, 545, 565, 640, 640, 689, 827], "ζ = 3/4*": [61, 61, 82, 95, 95, 127, 132, 132, 138, 149, 149, 184, 191, 378, 378, 460, 490, 490, 543, 574, 640, 640, 690, 827], "ζ = 1": [69, 69, 72, 93, 93, 132, 132, 141, 146, 154, 154, 180, 195, 379, 379, 459, 492, 492, 543, 578, 641, 641, 690, 828]}}, "density_of_states": {"bin_width_cm-1": 50, "percent_of_modes": [2, 18, 21, 13, 0, 0, 0, 8, 4, 4, 5, 8, 5, 7, 0, 0, 4]}, "mean_frequency_cm-1": 320, "mean_frequency_by_element_cm-1": {"Ba": 99, "Se": 324, "O": 408}, "debye_temperature_of_the_mean_frequency_K": 614, "widest_gap_cm-1": 171, "branch_groups": [{"branches": 13, "range_cm-1": [0, 206], "kinetic_energy_percent": {"Ba": 46, "O": 41, "Se": 13}}, {"branches": 3, "range_cm-1": [377, 461], "kinetic_energy_percent": {"O": 90, "Se": 10}}, {"branches": 4, "range_cm-1": [483, 578], "kinetic_energy_percent": {"O": 86, "Se": 13}}, {"branches": 3, "range_cm-1": [634, 690], "kinetic_energy_percent": {"O": 88, "Se": 12}}, {"branches": 1, "range_cm-1": [809, 830], "kinetic_energy_percent": {"O": 84, "Se": 16}}], "zero_point_energy_meV_per_atom": 59.5, "vibrational_free_energy_meV_per_atom": {"50 K": 59, "100 K": 56, "200 K": 41, "298 K": 19, "600 K": -88, "1000 K": -284}, "vibrational_entropy_J_per_K_mol_atoms": {"50 K": 3.2, "100 K": 9.1, "200 K": 18.5, "298 K": 25.7, "600 K": 40.9, "1000 K": 53.1}, "isochoric_heat_capacity_J_per_K_mol_atoms": {"50 K": 5.9, "100 K": 11.0, "200 K": 16.4, "298 K": 19.6, "600 K": 23.2, "1000 K": 24.3}, "isochoric_specific_heat_at_298_K_J_per_g_K": 0.362, "mean_on_site_force_constant_N_per_m": {"Ba": 95, "Se": 742, "O": 205}, "rms_displacement_along_one_axis_at_298_K_Å": null, "rms_displacement_along_one_axis_at_0_K_Å": null, "rms_displacement_by_axis_at_298_K_Å": null}, "ground_state": {"method": "r²SCAN", "program": "dft", "energy_above_hull_meV_per_atom": 28, "magnetic_order": "none"}, "notes_on_the_results": {"notes": ["No mode is imaginary at the wavevectors that were calculated. Between them the interpolation dips to 21i cm⁻¹ in a few modes, which is probably its own error. Calculated directly at q = (1/4, 0, 0), where it gave 21i, the lowest mode is 8 cm⁻¹.", "The zone's boundary is listed only where a wave doubles the cell. The softest mode there has 69% of its kinetic energy on Ba and 23% on O, and moves the atoms mostly perpendicular to c.", "The displacements are unsettled and may be far off, and the sums at 50 to 200 K are less sure than the rest, since they rest on the longest waves, which the interpolation makes too soft.", "The dispersion's lines are in the reciprocal axes of the conventional cell, and run from Γ up to the wave that doubles the primitive cell. A point with * is interpolated, which is least sure for the lowest branches, and can make a real mode imaginary. At ζ = 0 the longitudinal modes have their shift for that direction. Here the interpolation may well make the lowest modes too soft."]}, "run_times": {"this_property": ["r²SCAN single point, 38 runs: from 12 s (8 atoms, 128 k-points) to 32 s (16 atoms, 64 k-points) on 4 vCPUs (AMD EPYC), summing to 14 min.", "r²SCAN single point, 7 runs (64 atoms, 16 k-points): 20 to 32 s each on 16 vCPUs (AMD EPYC), summing to 3.2 min.", "r²SCAN DFPT permittivity and Born charges with their ground state (8 atoms, 5×5×5 k-mesh, further k-points of its own for the field's response): 19 s on 4 vCPUs (AMD EPYC).", "phonopy, phonon spectrum and thermal properties from given force constants (8 atoms): 2 s on 4 vCPUs (AMD EPYC).", "phonopy, phonon density of states from given force constants (8 atoms): 2 s on 4 vCPUs (AMD EPYC).", "phonopy, phonon dispersion from given force constants (8 atoms): 1 s on 4 vCPUs (AMD EPYC).", "Together these used 1.8 vCPU-hours."]}}